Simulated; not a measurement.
{"property": "how strain changes a hop's barrier", "host": "polar orthorhombic HfO2", "formula": "HfO2", "defect": "an interstitial Ni", "symbol": "Ni_i", "method": "Plane-wave PAW DFT, in a supercell of 144 sites with one k-point away from Γ, Gaussian smearing of 0.01 eV and no symmetry, at 0 K and without vibrations, dispersion or spin–orbit coupling. The starts are the lowest form and the highest saddle of the lowest path for long-range travel that a search with elastic bands had found in r²SCAN, without strain and with an older build. r²SCAN relaxed the atoms to 0.005 eV/Å without strain, and to 0.01 at each strain of the series. The saddle, to twice those forces, came from a minimum-mode search that tested its curvature and order once but not its ends, and was mostly followed by relaxations across that mode and our own Newton steps along it. HSE06 and PBEsol each moved the atoms again, without strain. Each method has its own lattice and elastic constants, and its cutoff's middle is 570 eV in r²SCAN, 510 eV in HSE06 and 510 eV in PBEsol. Each relaxed cell was searched for lower electronic states, with an open shell's net spin held. A strained one starts from the unstrained structure and magnetic order, so another form may come lower under strain. Dipoles come from the stress less the perfect supercell's, averaged over the defect's own symmetry. Charged formation energies have Kumagai and Oba's correction, with r²SCAN's static permittivity and its slope in the strain. Their dipoles take the band edge's own slope, in place of the program's estimated offset. A barrier is a plain difference of energies.", "known_error": "This kind missed its check against measurements. The main methods missed five measured migration volumes, all small, by 93% of their mean size on average. Only one was in a host with a gap, germanium, where r²SCAN has the right sign but over twice the size. No saddle's anisotropy was checked. A migration volume can depend on the supercell's size, mostly in oxides and Ge. In r²SCAN a larger supercell changed 13 of 77 migration volumes by over 10% and 0.5 Å³, with a median of 19% among those. Ten of them were among the 32 in oxides, and two among the five in Ge.", "definitions": "Strain and stress are positive in tension. The conventional cell's a lies along x and its b in the plane of x and y, and tensors are listed as xx, yy, zz, yz, xz and xy. The elastic dipole is minus the formation energy's slope in the strain, with the atoms' chemical potentials fixed. The relaxation volume is that energy's slope in the pressure, where 1 Å³ is 6.24 meV/GPa. It's the crystal's change of volume at a fixed number of sites. An atom's listed neighbours are only its nearest, and may leave out bonds that are over about a tenth longer. A charged defect's values depend on where its electrons go, and have the Fermi level tied to the valence band's top unless they name the conduction band. Where a strain splits either edge, dipoles and slopes take its mean. The barrier is the saddle's energy over the lowest form's, which needn't lie beside it, and leaves out the defect's formation. The migration dipole is the saddle's less the mean over the lowest form's orientations, and a positive migration volume means that pressure raises the barrier. Under biaxial strain the crystal is a film on the named plane with a free face, and under uniaxial stress a bar along the named direction with free sides, both by linear elasticity.", "notes": ["This charge needn't be the stable one at a given Fermi level.", "Without strain, one such path runs only along one line, or any equivalent one, and the search found none as low that spreads further.", "All the methods share a supercell and k-point that needn't have the host's symmetry. Where an unpaired electron has nearly equal orbitals to choose from, that can pick one or turn the dipole.", "At a biaxial strain of -2% in r²SCAN, the saddle may have changed its form, as an atom moved 0.45 Å.", "At some strains the program doubted the state or energy of the saddle (changed_orbitals)."], "host_crystal": {"space_group": "Pca2_1", "a_b_c_Å": {"r²SCAN": [5.246, 5.03, 5.059], "HSE06": [5.245, 5.034, 5.061], "PBEsol": [5.228, 5.018, 5.042]}, "volume_per_atom_Å3": {"r²SCAN": 11.12, "HSE06": 11.14, "PBEsol": 11.02}, "bulk_modulus_GPa": {"r²SCAN": 223, "HSE06": 222, "PBEsol": 222}, "elastic_constants_in_r²SCAN_GPa": {"C11": 391, "C12": 149, "C13": 112, "C22": 419, "C23": 134, "C33": 411, "C44": 98, "C55": 94, "C66": 138}, "band_gap_eV": {"r²SCAN": 4.94, "HSE06": 6.09, "PBEsol": 4.34}, "gap_under_pressure_meV_per_GPa": {"r²SCAN": 11.1, "HSE06": 8.8, "PBEsol": 11.4}}, "lowest_form": {"charge": 2, "net_spin_μB": 2, "structure_in_r²SCAN": {"point_group_within_0.04_Å": "1", "in_words": "One Ni lies between the sites, with 6 O at 1.89 to 2.20 Å and 3 Hf at 2.54 to 2.67 Å. The host's other largest moves are O by 0.42 Å. The largest moments, in μB, are 1.50 on Ni.", "nearest_atoms_Å": ["Ni 0.00 0.00 0.00", "O 1.32 0.88 -1.03", "O -1.07 -1.28 0.99", "O -0.58 -1.23 -1.47", "O -0.10 1.37 1.49", "O -1.32 1.34 -0.85", "O 1.47 -1.35 0.93", "Hf -2.52 -0.28 -0.20", "Hf 0.76 -0.17 2.54", "Hf 0.43 2.62 -0.25"]}, "Bader_charges_and_volumes_in_r²SCAN": "Ni +1.13 e and 7.6 Å³; the perfect host's Hf +2.74 e and 9.8 Å³; the perfect host's O -1.37 e and 11.8 Å³", "elastic_dipole_eV": {"r²SCAN": [29.0, 13.3, 15.6, 1.4, 3.5, 1.8], "HSE06": [31.1, 13.5, 16.6, 1.5, 4.0, 1.5], "PBEsol": [20.0, 9.6, 11.3, 0.4, 1.3, 2.2]}, "relaxation_volume_Å3": {"r²SCAN": 14.1, "HSE06": 15.3, "PBEsol": 9.9}, "relaxation_volume_with_the_Fermi_level_at_the_conduction_band_Å3": {"r²SCAN": 17.7, "HSE06": 18.1, "PBEsol": 13.5}}, "saddle": {"charge": 2, "net_spin_μB": 2, "structure_in_r²SCAN": {"point_group_within_0.04_Å": "1", "in_words": "One Ni lies between the sites, with 3 O at 1.81 to 1.86 Å and 2 Hf at 2.46 to 2.49 Å. The host's other largest moves are Hf by 0.50 Å, O by 0.49 Å, O by 0.47 Å and O by 0.40 Å. The largest moments, in μB, are 1.44 on Ni, 0.11 on O and 0.10 on O.", "nearest_atoms_Å": ["Ni 0.00 0.00 0.00", "O -0.09 1.67 -0.70", "O 1.10 -1.43 0.40", "O -1.72 -0.65 0.29", "O -0.27 -1.15 -1.99", "Hf 2.21 0.32 1.03", "Hf -1.36 0.58 -2.00"]}, "Bader_charges_and_volumes_in_r²SCAN": "Ni +1.05 e and 8.8 Å³", "elastic_dipole_eV": {"r²SCAN": [29.1, 12.0, 14.9, -8.1, 8.5, -1.5], "HSE06": [30.8, 12.2, 16.5, -8.4, 9.2, -1.2], "PBEsol": [26.1, 10.9, 13.0, -7.3, 6.9, -1.4]}, "relaxation_volume_Å3": {"r²SCAN": 13.8, "HSE06": 14.9, "PBEsol": 12.1}, "relaxation_volume_with_the_Fermi_level_at_the_conduction_band_Å3": {"r²SCAN": 17.3, "HSE06": 17.7, "PBEsol": 15.7}}, "hop": {"largest_moves_between_its_ends": "Ni by (1.5, 0.0, -2.5) Å", "barrier_eV": {"r²SCAN": 2.29, "HSE06": 2.46, "PBEsol": 2.12}, "migration_dipole_eV": {"r²SCAN": [0.2, -1.2, -0.7, -8.1, 8.5, -1.5], "HSE06": [-0.3, -1.3, -0.1, -8.4, 9.2, -1.2], "PBEsol": [6.1, 1.3, 1.7, -7.3, 6.9, -1.4]}, "migration_volume_Å3": {"r²SCAN": -0.4, "HSE06": -0.4, "PBEsol": 2.2}, "slopes_of_the_barrier": {"meV_per_%_of_biaxial_strain": {"(0 0 1)": {"r²SCAN": 6, "HSE06": 16, "PBEsol": -63}}, "meV_per_%_of_strain_under_uniaxial_stress": {"[1 0 0]": {"r²SCAN": -7, "HSE06": -1, "PBEsol": -54}}}, "classical_rates_with_an_assumed_prefactor_of_1e13_per_s": {"at_400_°C": {"log10_of_hops_per_s": {"r²SCAN": -4.2, "HSE06": -5.4, "PBEsol": -2.9}, "factor_at_1_GPa_of_pressure": {"r²SCAN": 1.0, "HSE06": 1.0, "PBEsol": 0.79}, "range_of_the_methods_in_decades": 2.5}}}, "agreement_of_the_methods": "Each of the defect's volumes and slopes has 3 methods. Of the 7 that aren't close to zero, they differ on the sign of 2 (the migration volume and the biaxial slope for the barrier on (0 0 1)), and their range is a median 35% of the largest size.", "series_in_r²SCAN": {"hydrostatic_pressure": {"volume_change_%": [-1.5, 0.0, 1.5], "pressure_GPa": [3.49, 0.0, -3.19], "lowest_form": {"mean_distance_from_Ni_to_its_5_nearest_O_Å": [1.961, 1.987, 2.0]}, "saddle": {"mean_distance_from_Ni_to_its_3_nearest_O_Å": [1.835, 1.843, 1.851]}, "barrier_eV": [2.303, 2.295, 2.312]}, "biaxial_strain_on_(0 0 1)": {"strain_%": [-2.0, -1.0, 0.0, 1.0, 2.0], "stress_GPa": [-10.48, -5.03, 0.0, 4.53, 8.4], "volume_change_per_unit_strain": 1.4, "lowest_form": {"mean_distance_from_Ni_to_its_5_nearest_O_Å": [1.951, 1.962, 1.987, 2.0, 2.012]}, "saddle": {"mean_distance_from_Ni_to_its_3_nearest_O_Å": [1.832, 1.835, 1.843, 1.852, 1.859]}, "barrier_eV": [2.301, 2.309, 2.295, 2.319, 2.371]}, "uniaxial_stress_along_[1 0 0]": {"strain_%": [-1.0, 0.0, 1.0], "stress_GPa": [-3.38, 0.0, 3.15], "volume_change_per_unit_strain": 0.52, "lowest_form": {"mean_distance_from_Ni_to_its_5_nearest_O_Å": [1.974, 1.987, 1.992]}, "saddle": {"mean_distance_from_Ni_to_its_3_nearest_O_Å": [1.84, 1.843, 1.847]}, "barrier_eV": [2.312, 2.295, 2.297]}}, "run_times": ["r²SCAN relaxation and search for lower states of the perfect supercell, in the DFT code (144 atoms): 171 s on 16 vCPUs (AMD EPYC).", "r²SCAN relaxation and search for lower states, in the DFT code (145 atoms): 179 s on 16 vCPUs (AMD EPYC).", "r²SCAN relaxations and searches for lower states under strain of the perfect supercell, in the DFT code, 3 runs (144 atoms): 252 to 462 s each on 16 vCPUs (AMD EPYC).", "r²SCAN relaxations and searches for lower states under strain, in the DFT code (145 atoms): 1,687 s on 16 vCPUs (Intel Xeon).", "r²SCAN saddle search and search for lower states, in the DFT code (145 atoms): 1,944 s on 16 vCPUs (Intel Xeon).", "r²SCAN saddle searches and searches for lower states under strain, in the DFT code (145 atoms): 3,525 s on 16 vCPUs (Intel Xeon).", "HSE06 relaxation and search for lower states of the perfect supercell, in the DFT code (144 atoms): 43 s on one H200.", "HSE06 relaxation and search for lower states, in the DFT code (145 atoms): 36 s on one H200.", "HSE06 saddle search and search for lower states, in the DFT code (145 atoms): 66 s on one H200.", "PBEsol relaxation and search for lower states of the perfect supercell, in the DFT code (144 atoms): 105 s on 8 vCPUs (AMD EPYC).", "PBEsol relaxation and search for lower states, in the DFT code (145 atoms): 643 s on 8 vCPUs (Intel Xeon).", "PBEsol saddle search and search for lower states, in the DFT code (145 atoms): 1,998 s on 8 vCPUs (Intel Xeon)."]}